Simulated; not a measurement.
{"material": "amorphous SiO₂/largely crystalline HfO₂ with an oxide layer of 75% Tm and 25% C", "family": "dipole layers between amorphous silica and largely crystalline hafnia", "design": {"dopant": "Tm", "codopant": "C", "share": 25}, "added_cations_1e14_per_cm2": {"C": 1.81, "Tm": 5.44}, "method": "Learned potentials made this structure. NEP89 quenched the two films, and PET-MAD relaxed them, and then, with every mass set to 25 u, melted the middle of the stack at 5000 K, held it at 3200 K for 4.5 ps, cooled it to 1400 K in 9 ps and then to 100 K, and relaxed it. r²SCAN in our DFT code at 500 eV (PAW, Γ point, dipole correction) then relaxed it for up to 12 steps, towards 0.12 eV/Å. Atoms tagged 0 stayed where the potentials put them, and those tagged 2 moved as one body. The undoped stacks' and crystalline oxides' values were calculated beforehand in our DFT code, with the same PAW files. A threshold shift is the vacuum step of a blank, which is the same stack with a layer of HfO₂, less this stack's. The learned potential is poor for open 4f shells, so it melted Lu in place of Tm, and only the DFT relaxation tells the two apart. There Tm is trivalent, with its 4f electrons held in the core, so their levels are left out of the gap. In trials with C alone, no chain of bonds joined the silica to the hafnia in 12 of 16 cells. The shift of such a cell is that of two separate faces with the oxide between them, and not of a bonded gate stack. About half of the carbon was free CO₂.", "check_against_measurements": "This method missed its check: for six elements, differences between mean shifts were 0.32 V off, where 0.25 was allowed and predicting no change gives 0.44. That supports a large change's direction, and not its size. The other quantities are unchecked. No measured shift was compared for C. No measured shift was compared for Tm.", "limits": "There is no silicon channel, gate metal or fixed charge, and the layer was put at the interface by hand. The potentials have no explicit long-range electrostatics. PET-MAD's energies favour large dipoles more than r²SCAN's do, so it probably exaggerates differences between layers. The slab's free faces can set its gap. The melt's height is fixed by an assumed volume for each oxide, which the added thickness mostly repeats.", "note": "This is one small glass. Its step scatters from glass to glass by 0.6 to 1.2 V, depending on the layer, so only the mean of many is a prediction. A state's shares are as our DFT code divides it among the atoms, and another division would give other shares.", "caution": "Some of these results are doubtful; see the notes after them.", "zero_of_the_shifts": "The blank only adds HfO₂ to HfO₂, which should shift nothing, yet its vacuum step lies 0.26 ± 0.05 V from that of the stack with no layer, for an unknown cause. So the zero of these shifts is unsure by about that much, and those from the blank were mostly more negative than the measured ones.", "threshold_shift_of_all_cells_V": {"mean": -0.318, "standard_error": 0.092, "cells": 124, "mean_from_the_stack_with_no_layer": -0.047}, "r2SCAN": {"vacuum_step_hafnia_less_silica_eV": -1.892, "slab_gap_eV": 3.983, "highest_filled_state_shares": {"O": 0.94, "Si": 0.01, "Hf": 0.04, "Tm": 0.01, "C": 0.0}, "lowest_empty_state_shares": {"O": 0.4, "Si": 0.0, "Hf": 0.57, "Tm": 0.0, "C": 0.03}, "threshold_shift_V": 0.876, "largest_force_left_eV_per_angstrom": 0.711, "dopants": {"C": {"effective_coordination_number": 2.97, "oxygen_bond_angstrom": 1.281, "share_of_its_oxygens_on_Si": 0.0, "share_of_its_oxygens_on_Hf": 0.5}, "Tm": {"effective_coordination_number": 4.94, "oxygen_bond_angstrom": 2.203, "share_of_its_oxygens_on_Si": 0.59, "share_of_its_oxygens_on_Hf": 0.41}}, "Si_O_Si_bridges": 42, "oxygens_on_one_Si": 13, "O_O_bonds": 0}, "structure_from_the_learned_potentials": {"cell_angstrom": [10.5, 10.5, 29.0], "elements": "O Si O O O Si Si Si Si O O Si O O O O Si O O O O O O Si O Si O O O O O Si O O O O Si O O Si O O Si O Si Si O O O Si Si Si Si O Si Si O Si O O O Si Si O O O O O O O O O O Hf O O O Hf Hf Hf O O O Hf O O O O Hf Hf Hf Hf O Hf Hf O O O O O Hf Hf O O O Hf Hf Hf O O O O O O O Hf O O O O O O O Hf O O Hf Hf Hf O O Hf O O O O Hf O O O O O O Hf O O O Tm Tm O Tm O O C O O O C O Tm Tm O Tm O O", "tags": "100111011111110000011000110101110111101010111000010100011101000001110001222211122121211111112122112221212221222211121112211212122111221122112212111111111111111111111", "positions_angstrom": [[1.898, 8.886, 12.84], [4.524, 10.298, 5.808], [1.972, 4.996, 6.354], [3.008, 10.42, 9.55], [1.208, 3.624, 10.149], [3.095, 0.984, 10.755], [3.104, 3.962, 6.924], [9.43, 8.891, 13.713], [5.597, 10.043, 11.382], [0.854, 8.624, 10.346], [10.01, 9.77, 12.431], [1.725, 9.0, 14.464], [2.996, 2.498, 12.521], [7.378, 2.472, 9.8], [4.598, 0.019, 7.446], [3.506, 0.895, 5.144], [0.924, 6.164, 6.819], [7.426, 4.479, 6.201], [9.435, 8.549, 8.518], [9.415, 7.361, 13.37], [6.902, 0.486, 11.415], [1.912, 10.171, 6.749], [0.801, 6.593, 8.388], [9.848, 1.529, 6.152], [2.119, 10.446, 15.075], [6.355, 4.997, 12.315], [3.828, 8.836, 5.583], [4.272, 0.426, 11.731], [4.62, 3.964, 6.257], [0.462, 4.741, 12.853], [5.303, 6.211, 12.44], [10.425, 7.576, 9.401], [3.237, 8.404, 8.102], [3.447, 4.7, 10.999], [5.778, 10.469, 15.001], [6.056, 7.761, 14.972], [0.927, 9.549, 11.658], [7.57, 10.186, 7.401], [8.0, 9.486, 14.169], [2.565, 8.672, 6.628], [0.114, 9.141, 14.882], [9.697, 3.078, 6.558], [3.765, 3.922, 12.37], [5.766, 9.045, 12.678], [6.38, 9.2, 14.216], [2.15, 1.126, 6.027], [9.974, 0.565, 7.465], [9.91, 5.659, 6.435], [6.497, 2.114, 6.788], [2.758, 3.85, 9.78], [7.138, 0.727, 6.217], [8.104, 1.342, 10.715], [8.919, 4.444, 6.906], [8.658, 4.427, 8.525], [4.135, 9.626, 8.73], [7.34, 4.036, 9.422], [5.317, 9.364, 9.883], [1.422, 4.499, 14.143], [6.092, 4.233, 8.403], [1.556, 0.609, 11.42], [2.488, 2.455, 6.923], [8.942, 10.105, 8.283], [6.124, 3.7, 6.86], [1.508, 7.546, 6.145], [8.492, 1.073, 5.372], [7.184, 4.884, 10.843], [8.829, 0.257, 9.749], [9.585, 6.673, 10.384], [3.309, 4.565, 8.389], [6.03, 0.002, 5.272], [0.724, 1.404, 5.295], [3.422, 2.342, 9.938], [3.628, 2.874, 22.038], [5.378, 3.991, 22.319], [0.131, 5.401, 21.837], [5.371, 5.362, 23.788], [4.558, 3.013, 15.54], [7.272, 0.387, 19.699], [8.841, 3.092, 18.661], [7.13, 1.408, 23.428], [7.128, 0.151, 21.847], [8.836, 7.484, 16.299], [1.877, 0.112, 23.8], [0.368, 0.637, 16.407], [7.125, 8.125, 22.03], [5.464, 9.512, 20.187], [1.857, 9.628, 20.188], [7.201, 9.692, 17.992], [1.721, 3.101, 18.352], [1.959, 6.586, 16.928], [0.23, 5.784, 19.736], [3.467, 0.291, 19.724], [3.616, 5.402, 21.837], [0.12, 0.324, 19.724], [8.881, 3.99, 22.322], [8.874, 5.364, 23.789], [1.897, 6.81, 20.112], [5.33, 6.665, 19.867], [8.883, 0.112, 23.799], [5.378, 0.112, 23.802], [5.375, 9.242, 22.329], [3.443, 5.783, 19.68], [3.625, 0.15, 21.845], [8.917, 6.86, 19.63], [0.13, 2.875, 22.04], [3.621, 6.653, 23.423], [1.878, 3.992, 22.326], [8.936, 8.245, 18.048], [0.13, 0.152, 21.841], [0.124, 8.126, 22.032], [5.382, 2.555, 23.848], [1.87, 7.805, 23.852], [7.272, 1.845, 18.186], [6.903, 7.144, 17.967], [8.884, 9.538, 20.09], [3.629, 1.405, 23.428], [10.43, 1.819, 18.098], [3.046, 4.812, 13.631], [7.624, 4.674, 17.943], [1.881, 2.554, 23.856], [5.376, 7.802, 23.85], [10.395, 9.795, 17.858], [3.955, 2.524, 18.73], [7.123, 6.655, 23.418], [1.921, 4.234, 20.191], [7.121, 5.401, 21.833], [5.296, 8.371, 18.499], [8.876, 9.243, 22.325], [0.13, 1.404, 23.429], [1.237, 2.889, 14.292], [5.371, 5.095, 15.477], [7.222, 5.777, 19.591], [7.132, 2.876, 22.035], [8.871, 7.805, 23.849], [0.046, 4.303, 18.32], [0.401, 7.055, 17.99], [1.874, 9.243, 22.326], [3.623, 8.126, 22.038], [1.837, 1.548, 19.679], [8.767, 4.331, 20.24], [1.875, 5.363, 23.799], [8.879, 2.555, 23.855], [4.076, 9.951, 18.084], [0.124, 6.657, 23.422], [9.172, 1.17, 15.733], [5.197, 3.927, 19.976], [1.261, 5.379, 15.458], [9.239, 5.765, 12.16], [3.032, 1.811, 14.756], [6.739, 3.338, 15.681], [7.157, 1.066, 16.209], [8.926, 1.582, 20.099], [9.158, 2.077, 11.672], [4.864, 2.729, 19.586], [2.669, 4.937, 17.876], [5.384, 1.678, 20.126], [2.562, 7.776, 15.15], [5.564, 3.784, 15.554], [5.366, 3.688, 12.57], [0.618, 2.679, 11.934], [4.401, 6.645, 14.202], [7.552, 5.153, 13.376], [7.398, 6.055, 16.084], [1.985, 1.978, 16.659], [3.671, 7.228, 17.926]]}, "structure_after_r2SCAN": {"cell_angstrom": [10.5, 10.5, 29.0], "elements": "O Si O O O Si Si Si Si O O Si O O O O Si O O O O O O Si O Si O O O O O Si O O O O Si O O Si O O Si O Si Si O O O Si Si Si Si O Si Si O Si O O O Si Si O O O O O O O O O O Hf O O O Hf Hf Hf O O O Hf O O O O Hf Hf Hf Hf O Hf Hf O O O O O Hf Hf O O O Hf Hf Hf O O O O O O O Hf O O O O O O O Hf O O Hf Hf Hf O O Hf O O O O Hf O O O O O O Hf O O O Tm Tm O Tm O O C O O O C O Tm Tm O Tm O O", "tags": "100111011111110000011000110101110111101010111000010100011101000001110001222211122121211111112122112221212221222211121112211212122111221122112212111111111111111111111", "positions_angstrom": [[2.008, 8.656, 12.475], [4.524, 10.298, 5.808], [1.972, 4.996, 6.354], [3.116, 10.441, 9.643], [1.318, 3.453, 10.153], [3.248, 1.034, 10.861], [3.104, 3.962, 6.924], [9.548, 8.811, 13.582], [5.7, 9.949, 11.255], [0.953, 8.703, 10.087], [10.082, 9.653, 12.228], [1.942, 8.838, 14.075], [3.258, 2.286, 12.313], [7.352, 2.472, 9.759], [4.598, 0.019, 7.446], [3.506, 0.895, 5.144], [0.924, 6.164, 6.819], [7.426, 4.479, 6.201], [9.435, 8.549, 8.518], [9.46, 7.277, 13.19], [6.913, 0.504, 11.381], [1.912, 10.171, 6.749], [0.801, 6.593, 8.388], [9.848, 1.529, 6.152], [2.552, 10.244, 14.573], [6.455, 5.002, 12.242], [3.828, 8.836, 5.583], [4.38, 0.256, 11.795], [4.62, 3.964, 6.257], [0.657, 4.5, 12.81], [5.303, 6.078, 12.554], [10.467, 7.615, 9.341], [3.237, 8.404, 8.102], [3.518, 4.628, 10.988], [5.786, 10.438, 14.538], [6.238, 7.753, 14.792], [1.016, 9.499, 11.465], [7.57, 10.186, 7.401], [8.103, 9.545, 13.958], [2.565, 8.672, 6.628], [0.39, 9.185, 14.535], [9.697, 3.078, 6.558], [3.961, 3.778, 12.272], [6.012, 8.821, 12.389], [6.496, 9.116, 13.912], [2.15, 1.126, 6.027], [9.974, 0.565, 7.465], [9.91, 5.659, 6.435], [6.497, 2.114, 6.788], [2.846, 3.762, 9.758], [7.138, 0.727, 6.217], [8.092, 1.362, 10.673], [8.919, 4.444, 6.906], [8.658, 4.427, 8.525], [4.135, 9.626, 8.73], [7.343, 4.031, 9.393], [5.404, 9.333, 9.765], [1.63, 4.122, 14.062], [6.092, 4.233, 8.403], [1.656, 0.56, 11.424], [2.488, 2.455, 6.923], [8.942, 10.105, 8.283], [6.124, 3.7, 6.86], [1.508, 7.546, 6.145], [8.492, 1.073, 5.372], [7.271, 4.928, 10.784], [8.846, 0.28, 9.739], [9.695, 6.73, 10.386], [3.309, 4.565, 8.389], [6.03, 0.002, 5.272], [0.724, 1.404, 5.295], [3.614, 2.305, 9.871], [4.117, 2.874, 21.286], [5.868, 3.991, 21.567], [0.621, 5.401, 21.085], [5.861, 5.362, 23.036], [5.407, 2.65, 15.278], [7.738, 0.426, 18.952], [9.345, 3.126, 17.869], [7.62, 1.408, 22.677], [7.618, 0.151, 21.095], [9.09, 7.823, 15.585], [2.366, 0.112, 23.049], [0.867, 0.809, 15.617], [7.615, 8.125, 21.278], [5.899, 9.482, 19.411], [2.342, 9.586, 19.435], [7.579, 9.788, 17.231], [2.286, 3.075, 17.662], [2.256, 6.482, 16.564], [0.557, 5.832, 19.05], [3.944, 0.238, 18.963], [4.106, 5.402, 21.086], [0.616, 0.375, 18.961], [9.371, 3.99, 21.57], [9.364, 5.364, 23.037], [2.419, 6.7, 18.854], [5.771, 6.642, 19.096], [9.373, 0.112, 23.047], [5.868, 0.113, 23.05], [5.865, 9.243, 21.577], [4.02, 5.603, 18.9], [4.114, 0.15, 21.093], [9.325, 6.928, 19.11], [0.62, 2.875, 21.288], [4.111, 6.653, 22.671], [2.368, 3.992, 21.574], [9.392, 8.334, 17.423], [0.619, 0.152, 21.089], [0.614, 8.126, 21.281], [5.871, 2.555, 23.097], [2.36, 7.805, 23.1], [7.746, 1.899, 17.472], [7.472, 7.203, 17.373], [9.331, 9.573, 19.347], [4.119, 1.405, 22.677], [10.977, 1.973, 17.294], [3.274, 4.436, 13.659], [8.221, 4.772, 17.216], [2.37, 2.554, 23.104], [5.866, 7.802, 23.099], [10.822, 9.939, 17.153], [4.46, 2.399, 18.118], [7.613, 6.655, 22.666], [2.512, 4.187, 19.495], [7.61, 5.401, 21.081], [5.755, 8.334, 17.666], [9.366, 9.243, 21.573], [0.62, 1.404, 22.677], [1.398, 2.498, 14.144], [5.905, 4.844, 15.326], [7.695, 5.806, 18.888], [7.622, 2.876, 21.283], [9.361, 7.805, 23.098], [0.622, 4.4, 17.693], [0.551, 7.132, 17.321], [2.364, 9.243, 21.574], [4.113, 8.126, 21.287], [2.309, 1.528, 19.011], [9.265, 4.339, 19.494], [2.364, 5.363, 23.048], [9.369, 2.555, 23.104], [4.494, 9.884, 17.31], [0.614, 6.657, 22.671], [9.583, 1.208, 15.05], [5.702, 3.898, 19.241], [1.448, 5.107, 15.298], [9.459, 5.604, 12.011], [3.96, 1.307, 14.4], [7.493, 3.286, 15.104], [7.585, 0.991, 15.521], [9.439, 1.615, 19.303], [9.103, 2.138, 11.641], [5.397, 2.666, 18.913], [3.355, 4.773, 17.131], [5.968, 1.666, 19.476], [2.646, 7.558, 14.779], [6.278, 3.586, 15.228], [5.58, 3.59, 12.418], [0.624, 2.464, 11.901], [4.568, 6.361, 14.464], [7.694, 5.235, 13.253], [7.958, 6.079, 15.358], [2.771, 1.779, 16.158], [4.287, 7.078, 16.89]]}, "notes_on_the_results": {"known_limit": "Where our DFT code holds a lanthanide's 4f shell in the core, it uses pslibrary's PAW files with an added f projector. That projector was set by agreement with VASP, so a repeat in VASP isn't wholly independent. "}, "run_times": ["melt and quench of 2 cells with the learned potential PET-MAD, 64 runs (165 atoms): 2,733 to 6,020 s each on 4 vCPUs (AMD EPYC).", "r²SCAN relaxation in our DFT code, 126 runs (165 atoms): 150 to 1,183 s each on 16 vCPUs (AMD EPYC, Intel Xeon).", "HSE06 single point in our DFT code, 4 runs (165 atoms): 540 to 1,807 s each on 16 vCPUs (AMD EPYC, Intel Xeon)."]}